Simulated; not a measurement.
{"formula": "Hf5Ru4Au", "space_group": "P4/mmm", "property": "Mössbauer parameters", "of": {"nucleus": "99Ru"}, "method": {"name": "r²SCAN", "program": "dft", "known_error": "In our tests its isomer shifts missed 11 measured ones by 0.06 mm/s on average, of a range of 1.9."}, "notes": ["The parameters are for atoms at rest. Velocities are for the γ ray of 89.4 keV. The coupling is eQVzz, for the excited level's tabulated quadrupole moment Q of +231 mb (Stone, IAEA, INDC(NDS)-0833, 2021). A site's number counts its element's sites in the structure's order.", "The isomer shift is against Ru metal, from the density at the nucleus by a straight line that is fitted to the measured shifts of 11 sites. Four of those are complex ions, which we calculated in salts of our own choice. We haven't compared this nucleus's calculated couplings with measured ones.", "Spin–orbit coupling is left out, which can move the gradients at and beside Hf and Au. In our tests it moved some heavy elements' by next to nothing, and Bi's in Bi₂Se₃ by over half."], "caution": "Some of these results are doubtful; see the notes after them.", "structure": {"cell": {"a": 3.219, "c": 16.79}, "sites": [["Hf", "1a", 0, 0, 0], ["Hf", "2g", 0, 0, 0.1931], ["Hf", "2g", 0, 0, 0.3876], ["Ru", "2h", 0.5, 0.5, 0.0966], ["Ru", "2h", 0.5, 0.5, 0.2908], ["Au", "1d", 0.5, 0.5, 0.5]], "relaxed_in": "r²SCAN", "starting_structure": "a calculated one from the Alexandria database"}, "values": {"sites": {"Ru1": {"isomer_shift_mm_per_s": -0.09, "quadrupole_coupling_mm_per_s": 0.03}, "Ru2": {"isomer_shift_mm_per_s": -0.05, "quadrupole_coupling_mm_per_s": -0.02, "Vzz_1e21_V_per_m2": -0.26, "asymmetry": 0, "Vzz_axis": "along c"}}, "mean_isomer_shift_mm_per_s": -0.07}, "ground_state": {"method": "r²SCAN", "program": "dft", "energy_above_hull_meV_per_atom": 39, "magnetic_order": "none"}, "notes_on_the_results": {"notes": ["At Ru1, a coarser mesh of k-points changes the quadrupole coupling by 0.01 mm/s.", "So its gradient, in 10²¹ V/m², isn't given as a value: Vzz = +0.44 along c and η = 0.", "By Löwdin's projections, Ru1's d orbitals hold 7.42 electrons, and dxy + dx²−y² − (dxz + dyz)/2 − dz² is −0.02, with z along the axis of Vzz; Ru2's d orbitals hold 7.41 electrons, and dxy + dx²−y² − (dxz + dyz)/2 − dz² is −0.05, with z along the axis of Vzz. These counts move charge from anions to cations, so they compare only between sites with like neighbours, and to about 0.03 electron. A positive imbalance makes Vzz more positive, but uneven p orbitals, which aren't counted, often outweigh it."]}, "run_times": {"this_property": ["r²SCAN single point with electric field gradients, 2 runs (10 atoms): 15 s (1,176 k-points) and 50 s (2,352 k-points) on 16 vCPUs.", "r²SCAN single point (10 atoms, 484 k-points): 56 s on 4 vCPUs (Intel Xeon).", "Together these used 21 vCPU-minutes."]}}